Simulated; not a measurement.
{"formula": "(N2H5)4(P4O12)", "space_group": "P-1", "property": "band gap under pressure", "method": {"name": "r²SCAN+rVV10, from cells of slightly less and more volume with the shape and atoms relaxed, at 0 K", "program": "dft", "known_error": "In our tests of r²SCAN on nine mostly stiff crystals without moments, the gap's dE/d ln V was on average 1.0 eV from the measured one and its dE/dP 7 meV per GPa, though a soft crystal's error per GPa can be many times that."}, "notes": ["Its molecules, chains or layers are only weakly bound to one another, so the modulus, and any slope per GPa, is rough.", "The remaining notes are on the crystal's structure and ground state.", "In a crystal of molecules, the gap in r²SCAN+rVV10 was typically 35 to 45% narrower than by G₀W₀ in our tests."], "caution": "Some of these results are doubtful; see the notes after them.", "structure": {"cell": {"a": 7.277, "b": 7.59, "c": 8.393, "alpha": 68.24, "beta": 65.54, "gamma": 84.46}, "sites": [["P", "2i", 0.1686, 0.1272, 0.2357], ["P", "2i", 0.2166, 0.7741, 0.5146], ["O", "2i", 0.0243, 0.2383, 0.3693], ["O", "2i", 0.0435, 0.0103, 0.2045], ["O", "2i", 0.253, 0.6457, 0.4081], ["O", "2i", 0.2714, 0.9926, 0.3726], ["O", "2i", 0.3305, 0.2682, 0.0764], ["O", "2i", 0.3258, 0.7471, 0.6372], ["N", "2i", 0.1483, 0.6414, 0.1041], ["N", "2i", 0.2677, 0.2633, 0.5906], ["N", "2i", 0.2756, 0.8058, 0.9551], ["N", "2i", 0.2888, 0.2355, 0.7622], ["H", "2i", 0.1512, 0.1674, 0.6294], ["H", "2i", 0.17, 0.6311, 0.2202], ["H", "2i", 0.1612, 0.2858, 0.8398], ["H", "2i", 0.2121, 0.527, 0.0704], ["H", "2i", 0.2157, 0.927, 0.9773], ["H", "2i", 0.2396, 0.4026, 0.5243], ["H", "2i", 0.2778, 0.8092, 0.8295], ["H", "2i", 0.4027, 0.2334, 0.4988], ["H", "2i", 0.4094, 0.3214, 0.7276], ["H", "2i", 0.4236, 0.7978, 0.9445]], "relaxed_in": "r²SCAN+rVV10", "starting_structure": "a measured one from the Crystallography Open Database"}, "values": {"gap_slope_with_pressure_meV_per_GPa": 31.3, "gap_slope_with_log_volume_eV": -0.77, "least_direct_gap_slope_with_log_volume_eV": -0.77, "hydrostatic_bulk_modulus_GPa": 24.7}, "ground_state": {"method": "r²SCAN+rVV10", "program": "dft", "energy_above_hull_meV_per_atom": 130, "band_gap_eV": 5.65, "magnetic_order": "none"}, "notes_on_the_results": {"notes": ["With 2% less and more volume (steps of 0.02 in ln V), and the shape and atoms relaxed, the pressure changes by +0.51 and −0.48 GPa, which is a bulk modulus of 24.7 GPa. Each 1% of volume changes a by 0.37%, b by 0.20% and c by 0.49%, and the angles too.", "The r²SCAN+rVV10 gap changes by +16 meV when squeezed and by −14 meV when stretched, so dE/d ln V is −0.77 eV and dE/dP is 31.3 meV per GPa.", "The least direct gap changes by +16 meV when squeezed and by −15 meV when stretched, so its dE/d ln V is −0.77 eV and its dE/dP is 31.3 meV per GPa.", "A slope of under 1 eV in the volume is within the method's error, so even its sign is unsure.", "The remaining notes are on the crystal's structure and ground state.", "Learned potentials relaxed some other structures of this formula and put them higher, and DFT didn't calculate them, so one may still be lower."]}, "run_times": {"this_property": ["r²SCAN+rVV10 relaxation in a fixed cell, 9 runs (44 atoms, 100 k-points): from 26 s (1 step) to 2.1 min (9 steps) on 16 vCPUs, summing to 9.8 min.", "r²SCAN+rVV10 single point with band energies, 3 runs (44 atoms, 36 k-points, bands at 53 k-points): 15 to 19 s each on 16 vCPUs (Intel Xeon), summing to 52 s.", "Together these used 2.8 vCPU-hours."]}}